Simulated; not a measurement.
{"formula": "Mn4Si7", "space_group": "P-4c2", "property": "band gap and magnetic moments under pressure", "method": {"name": "r²SCAN, from cells of slightly less and more volume with the shape and atoms relaxed, at 0 K", "program": "dft", "known_error": "In our tests of r²SCAN on nine mostly stiff crystals without moments, the gap's dE/d ln V was on average 1.0 eV from the measured one and its dE/dP 7 meV per GPa, though a soft crystal's error per GPa can be many times that, and those tests say nothing of a magnet's slopes."}, "notes": ["The remaining notes are on the crystal's structure and ground state.", "A real form can lie above another if it is made at high pressure or temperature. DFT can also misrank two forms, as r²SCAN puts rutile above anatase, and hcp Co above bcc.", "In an intermetallic compound, boride, carbide or silicide of a transition metal, the gap in r²SCAN can be too wide as well as too narrow.", "r²SCAN can choose the wrong magnetic order, or give one to a crystal that really has none."], "caution": "Some of these results are doubtful; see the notes after them.", "structure": {"cell": {"a": 5.463, "c": 17.194}, "sites": [["Mn", "2a", 0, 0, 0.25], ["Mn", "2c", 0, 0, 0], ["Mn", "4h", 0.5, 0.5, 0.1302], ["Mn", "4i", 0, 0.5, 0.0651], ["Mn", "4i", 0, 0.5, 0.3086], ["Si", "4e", 0.3339, 0.3339, 0.25], ["Si", "8j", 0.1593, 0.3219, 0.6827], ["Si", "8j", 0.1561, 0.1977, 0.3868], ["Si", "8j", 0.2281, 0.3462, 0.9604]], "relaxed_in": "r²SCAN", "starting_structure": "a measured one from the Crystallography Open Database"}, "values": {"gap_slope_with_pressure_meV_per_GPa": null, "gap_slope_with_log_volume_eV": null, "least_direct_gap_slope_with_log_volume_eV": null, "log_moment_slope_with_log_volume": null, "hydrostatic_bulk_modulus_GPa": 154}, "ground_state": {"method": "r²SCAN", "program": "dft", "energy_above_hull_meV_per_atom": 18, "band_gap_eV": 1.0, "magnetic_order": "ferrimagnetic"}, "notes_on_the_results": {"notes": ["With 2% less and more volume (steps of 0.02 in ln V), and the shape and atoms relaxed, in the same magnetic order, the pressure changes by +3.27 and −2.90 GPa, which is a bulk modulus of 154 GPa. Each 1% of volume changes a by 0.31% and c by 0.38%.", "The r²SCAN gap changes by +27 meV when squeezed and by −76 meV when stretched. Those make no single slope. The squeezed side alone gives a dE/d ln V of −1.35 eV and the stretched side −3.81, and neither counts as a result.", "The least direct gap changes by −5 meV when squeezed and by +51 meV when stretched. Those make no single slope. The squeezed side alone gives a dE/d ln V of 0.26 eV and the stretched side 2.53, and neither counts as a result.", "The integral of the spin density's size, which is 0.26 μB per atom, changes by −80.22% when squeezed and by +43.29% when stretched. Those make no single slope, as where the spin state changes. The squeezed side alone gives a d ln m/d ln V of 40.11 and the stretched side 21.65, and neither counts as a result.", "Its elastic constants didn't settle whether the structure is mechanically stable, and these results are for it with its symmetry kept.", "The remaining notes are on the crystal's structure and ground state.", "The crystal lies 18 meV per atom above another structure of this formula, one from our own calculations in space group C2/m."]}, "run_times": {"this_property": ["r²SCAN relaxation in a fixed cell, 6 runs (44 atoms, 100 k-points, spin-polarised): from 4.4 min (2 steps) to 17 min (5 steps) on 16 vCPUs, summing to 65 min.", "r²SCAN single point with band energies, 3 runs (44 atoms, 100 k-points, spin-polarised): from 4.0 min (bands at 21 k-points) to 7.6 min (bands at 22 k-points) on 16 vCPUs (AMD EPYC), summing to 18 min.", "Together these used 22 vCPU-hours."]}}